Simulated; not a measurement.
{"formula": "Cd4TeSe3", "space_group": "P-43m", "property": "orbital make-up of the electronic states", "method": {"name": "r²SCAN+rVV10, with Löwdin's projections of the states", "program": "our DFT code", "known_error": "In our tests on 61 crystals, our DFT code and VASP agreed within 0.05 eV on a centre and 1 point on a share nine times in ten, but another choice of orbitals often changes a share by 10 to 60% of itself, and typically moves a centre by 0.1 eV, or by 0.3 for an early metal's d and 0.7 for a metal's p."}, "notes": ["Our DFT code projects the states on free atoms' orbitals, made orthogonal by Löwdin's method, and our own script averages over energy, so counts and shares are approximate.", "A shell's centre is the mean energy of the middle 80% of its filled states, over all its element's atoms, and its marks are the means around their 10% and 90% points. Its count includes its share of the bonds, so a formally empty shell has one too.", "In our tests against measurement (in arXiv:1505.05245 and arXiv:2007.11150), r²SCAN put the d states of Zn and Cd 1.6 to 3.2 eV too high.", "Energies are from the valence-band top, and states are counted down to −17 eV. A shell may have gaps between its marks, so its centre is a mean and needn't be a level. Weight in a distant band can pull a mark far out, and the centre too.", "The shares of the highest filled and the lowest empty state are means over any states that are degenerate with them. Those within 0.3 eV can differ, since a flatter band nearby can outweigh that state.", "These states are calculated without spin–orbit coupling, which would split Se 4p and Te 5p.", "The remaining notes are on the crystal's structure and ground state.", "Without spin–orbit coupling, a narrow gap in r²SCAN+rVV10 of a compound of Sb, Te, Hg or Tl can be too wide as well as too narrow.", "With spin–orbit coupling a gap in r²SCAN+rVV10 is usually too narrow, so it needn't be nearer the real one than the gap without."], "caution": "Some of these results are doubtful; see the notes after them.", "structure": {"cell": {"a": 6.206}, "sites": [["Cd", "4e", 0.2589, 0.2589, 0.2589], ["Te", "1a", 0, 0, 0], ["Se", "3c", 0, 0.5, 0.5]], "relaxed_in": "r²SCAN+rVV10", "starting_structure": "an ordered model of a disordered alloy, made by putting other elements into a structure from the Materials Project or the Crystallography Open Database and relaxing it with the learned potential PET-OMat"}, "values": {"filled_shells": {"Cd 4d": {"electrons_per_atom": 10.0, "centre_eV": -8.01, "lower_mark_eV": -8.2, "upper_mark_eV": -7.6}, "Te 5s": {"electrons_per_atom": 1.9, "centre_eV": -10.56, "lower_mark_eV": -10.9, "upper_mark_eV": -6.8}, "Te 5p": {"electrons_per_atom": 5.1, "centre_eV": -1.71, "lower_mark_eV": -4.3, "upper_mark_eV": -0.5}, "Se 4p": {"electrons_per_atom": 5.2, "centre_eV": -2.14, "lower_mark_eV": -4.6, "upper_mark_eV": -0.8}}, "shares_within_0.3_eV_of_the_valence_band_top_percent": {"Se 4p": 59, "Te 5p": 33, "Cd 4d": 5, "the rest": 2}, "shares_within_0.3_eV_of_the_conduction_band_bottom_percent": {"Se 4p": 7, "Te 5s": 6, "Te 5p": 2, "the rest": 84}, "shares_of_the_highest_filled_state_percent": {"Se 4p": 61, "Te 5p": 32, "Cd 4d": 6, "the rest": 1}, "shares_of_the_lowest_empty_state_percent": {"Te 5s": 7, "the rest": 93}}, "ground_state": {"method": "r²SCAN+rVV10", "program": "our DFT code", "energy_above_hull_meV_per_atom": 11, "magnetic_order": "none"}, "notes_on_the_results": {"notes": ["At the conduction-band bottom the band is so light that few k-points lie near it, so the shares within 0.3 eV of it may be off by 10 points.", "The rest of the states lies in shells that aren't named, such as most elements' outer s, or in no orbital, as between the atoms. At the conduction-band bottom it is so large that the named shells are a poor description. Most metals' empty p shells aren't projected on, so their neighbours' counts and shares take in part of that weight."]}, "run_times": {"this_property": ["Our DFT code, r²SCAN+rVV10 single point with density of states (8 atoms, 5×5×5 k-mesh, 9×9×9 k-mesh for the density of states): 7 s on 16 vCPUs (AMD EPYC)."]}}